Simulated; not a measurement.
{"formula": "Ge5Te4S", "space_group": "Imm2", "property": "large polarons", "method": {"name": "r²SCAN+rVV10, by Fröhlich's model and Feynman's solution of it, from the band masses, the Born charges and the vibrations at Γ, with the response to a field in r²SCAN", "program": "dft", "known_error": "In our tests on six simple semiconductors and halides, the electrons' coupling lay within 20% of the value that follows from measurements in five (listed by Devreese, arXiv:cond-mat/0004497) and was half of it in CuCl (whose measured phonon we took from memory), and holes, edges of d or f bands and compounds of Pb, Bi or Po weren't tested."}, "notes": ["The values leave out spin–orbit coupling."], "caution": "Some of these results are doubtful; see the notes after them.", "values": {"electron_frohlich_coupling": null, "electron_polaron_binding_meV": null, "electron_polaron_mass_m_e": null, "hole_frohlich_coupling": null, "hole_polaron_binding_meV": null, "hole_polaron_mass_m_e": null, "mean_longitudinal_polar_phonon_meV": null}, "structure": {"cell": {"a": 4.07, "b": 29.217, "c": 4.345}, "sites": [["Ge", "2a", 0, 0, 0], ["Ge", "4d", 0, 0.2, 0.0633], ["Ge", "4d", 0, 0.4055, 0.0676], ["Te", "4d", 0, 0.099, 0.1328], ["Te", "4d", 0, 0.3021, 0.1307], ["S", "2b", 0, 0.5, 0.1501]], "relaxed_in": "r²SCAN+rVV10", "starting_structure": "a calculated one from the Alexandria database"}, "ground_state": {"method": "r²SCAN+rVV10", "program": "dft", "energy_above_hull_meV_per_atom": 73, "magnetic_order": "none"}, "notes_on_the_results": {"notes": ["A vibration at Γ is imaginary, at 68i cm⁻¹, so the crystal would distort. That vibration's kinetic energy is 66% Ge, 22% S and 12% Te. The model can't be solved with that vibration. ε∞, which doesn't depend on the vibrations, is 38.52.", "The remaining notes are on the crystal's structure and ground state.", "In r²SCAN+rVV10, a gap as narrow as this crystal's is often half the real one, or less."]}, "run_times": {"this_property": ["r²SCAN+rVV10 finite-difference Γ-point phonons with their ground state (10 atoms, 192 k-points): 5.4 min on 16 vCPUs (AMD EPYC).", "r²SCAN DFPT permittivity and Born charges with their ground state (10 atoms, 192 k-points, 1,152-point k-mesh for the density and further k-points of its own for the field's response): 3.5 min on 16 vCPUs (AMD EPYC).", "r²SCAN+rVV10 single point with band energies, 2 runs (10 atoms, 120 k-points): 19 s (bands at 106 k-points) and 28 s (bands at 197 k-points) on 16 vCPUs (AMD EPYC).", "r²SCAN+rVV10 single point with band energies, 7 runs (10 atoms, 120 k-points): from 17 s (bands at 1 k-point) to 26 s (bands at 23 k-points) on 4 vCPUs (AMD EPYC), summing to 2.5 min.", "Together these used 2.7 vCPU-hours."]}}